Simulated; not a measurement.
{"fragment": "Ru(acac)3", "formula": "RuC15H21O6", "covered_by": "acac*, 2 in the cell, or 1.2 a nm²", "abbreviations": {"acac": "acetylacetonate, C5H7O2"}, "face": "Ru(10-15)", "about": "Part of a network of reactions for the thermal atomic layer deposition of Ru on itself. The slab was cut from the crystal at rev-vdW-DF2's lattice (a = 2.711, c = 4.276 Å), and is 7.2 Å thick, with its lowest 50% of atoms held. It has narrow (0001) terraces, between steps of both close-packed sorts. In rev-vdW-DF2's tests of this slab with Cl, CO and an adatom, a finer k-mesh than the energies' moved an energy of adsorption by up to 0.01 eV (0.6%), a wider cell (where the site was the same) by 0.01 eV (0.6%), and more held layers by 0.13 eV (7.0%), where the percentages are of those energies' mean size.", "method": "Plane-wave PAW DFT in our DFT code. rev-vdW-DF2 made the structures and vibrations, from starts that learned potentials proposed, and r²SCAN+rVV10, optB88-vdW and RPBE are single points on those structures. optB88-vdW is close kin to rev-vdW-DF2, so their agreement shows little. RPBE has no dispersion, so it binds large fragments too weakly, to the slab and to each other. A star marks what is adsorbed. Energies are electronic, with no zero-point energy unless they say so. PET-MAD ran with D3 dispersion. The slab is Ru100, with its lowest 50 atoms held, in a cell of 1.69 nm² by 27.5 Å, with a dipole correction. Its k-mesh is 2×2 shifted for structures and 2×2 shifted for energies, which are extrapolated from a Gaussian smearing of 0.2 eV. Each energy had a search for lower electronic states. rev-vdW-DF2's also tested for a magnet, and the other methods have spin only where it found one. In a bond or a structure the slab's atoms are marked (s) and the layer's (l), and z is from the slab's highest atom under the layer alone. Atoms count as bonded within 1.22 times the sum of their covalent radii plus 0.1 Å, and hollows of different stacking aren't told apart. Wavenumbers are with the slab held still, so by the reduced mass the stretch of a bond to one of its atoms is too low, by up to about half where that atom is much the lighter. The layer is held still too, so the stretch of a heavy atom's bond to one of its light atoms can be several times too low. The layer's copies are spectators, and whatever the equation names is added to them. Every structure has that same count, which stay whole on the slab but are arranged anew, and its energy is taken against the layer alone, as its own search arranged it, which needn't be the lowest way. What is added can squeeze the spectators into the rest of a small cell, which can cost more than on a wide face at this coverage. Only a metal atom that is added, bare or in a complex, may bond to spectators, and not if one of its ligands is their like. Any other bond to one counts as another species, and so as another step. Whether such a layer would form, or last at a process's temperature, isn't tested here.", "the_layer_alone_in_rev-vdW-DF2": {"copies_by_their_bonds": {"O to 2 Ru (×2)": 1, "C to 1 Ru (×2); O to 1 Ru (×2)": 1}}, "known_errors": ["Against 9 binding energies of H, O and small molecules on Ru, Rh and Ir, derived from measurements, the mean absolute error was 0.33 eV (29% of the mean size) in rev-vdW-DF2, 0.49 (43%) in r²SCAN+rVV10, 0.33 (29%) in optB88-vdW and 0.29 (25%) in RPBE. In rev-vdW-DF2, all of them were too strong. RPBE's error is mostly that of NH₃ and two alkanes, which it binds too weakly or not at all. In rev-vdW-DF2, 7 differences between them of over 0.2 eV (0.61 on average) were 25% off, and 100% had the right sign. So rev-vdW-DF2 missed our pass mark (0.2 eV and 25%, with differences under 50% off and 85% right in sign). Trends between faces are barely tested. No measured case had a halogen, a precursor or a large ligand, or was on Mo or a compound.", "In all 26 whole reactions that were checked against tabulated enthalpies (of metal halides, carbonyls and RuO₄), all four methods put the way from the gaseous precursor to the film too far uphill, by a mean 1.6 to 1.9 eV a molecule (47% to 57% of the mean size). Their spread doesn't show this error, and how it's shared among the steps is unknown.", "That check is of clean faces. Among spectators only two values were checked, water's binding among O on Ru and CO's barrier to burning among O on Rh (with 0.44 of a layer, against the measured 0.5), and the mean absolute error was 0.18 eV (20% of the mean size) in rev-vdW-DF2, 0.33 (37%) in r²SCAN+rVV10, 0.18 (21%) in optB88-vdW and 0.27 (30%) in RPBE. These are too few for a pass.", "A lower arrangement may exist. A fragment that is no step's reactant has seldom had such a start.", "Of 161 random states and tops on covered faces, a search twice as long from another seed found one lower by over 0.1 eV for 29 (18%), by 1.12 eV at most, and only a higher one for 25. It found one for 1 of the 2 that had none.", "In 14 random cases with no spin in the narrower cells, VASP's r²SCAN+rVV10 gave the saddles' heights over their two ends within 0.008 eV of this program's on average (1.0% of their mean size), and 0.04 eV at worst."], "search": "The learned potential PET-MAD relaxed 56 starts, and then 48 changes to the lowest. The starts brought the free molecule down onto the layer or into a hole in it, or took its poses from the clean face, so a lower form may lie behind a barrier. One more had DFT's state on the clean face, held while the spectators settled. Another learned potential relaxed the lowest again. DFT relaxed 5 of the proposed structures. The given state is from one that was taken from the path of a step.", "reaction": "Ru(acac)3(g) → Ru(acac)3*", "its_energy_eV": {"covered": {"rev-vdW-DF2": -4.58, "r²SCAN+rVV10": -5.46, "optB88-vdW": -4.56, "RPBE": 1.19, "range": "6.65 eV, 168% of their mean size (0.90 eV without RPBE)", "signs": "differ, but only by RPBE's"}, "clean": {"rev-vdW-DF2": -5.6, "r²SCAN+rVV10": -6.42, "optB88-vdW": -5.63, "RPBE": -1.45}}, "rise_from_the_clean_face_eV": {"rev-vdW-DF2": 1.02, "r²SCAN+rVV10": 0.97, "optB88-vdW": 1.07, "RPBE": 2.64, "range": "1.67 eV, 117% of their mean size (0.10 eV without RPBE)", "signs": "agree"}, "entrance": "PET-MAD pressed the molecule through the layer onto the slab and lifted it off in several ways, and DFT relaxed only the highest point of the lowest one or two, with the height of its centre held and springs that keep its bonds from stretching far, which can raise it. A point whose layer then moved by over 0.8 Å is passed over, so the easiest way in may be lower. It lay 4.9 Å from the slab, and at -0.24 eV against the free molecule in rev-vdW-DF2. So no clear barrier over the gas was seen, but the potential may hide one further in. The layer moved by up to 0.5 Å in that relaxation, so a point further in may lie higher.", "in_rev-vdW-DF2": {"bonded": "Ru to 2 Ru; O to 1 Ru (×5); C to 1 Ru (×4)", "bonded_on_the_clean_face": "Ru to 2 Ru; O to 1 Ru (×4); C to 1 Ru (×3); C to 2 Ru", "bonds_to_the_slab_Å": {"Ru1–Ru(s)": [2.6, 2.92], "O15–Ru(s)": [2.18], "O21–Ru(s)": [2.15], "C22–Ru(s)": [2.24], "C24–Ru(s)": [2.2], "O29–Ru(s)": [1.98], "C34–Ru(s)": [2.2], "O35–Ru(s)": [2.07], "C36–Ru(s)": [2.25], "O43–Ru(s)": [2.38]}, "own_bonds_Å": {"C2–C6": 1.51, "Ru1–O7": 2.08, "C6–O7": 1.28, "C6–C8": 1.41, "C8–C10": 1.4, "C10–C11": 1.49, "Ru1–O15": 2.12, "C10–O15": 1.31, "C16–C20": 1.49, "Ru1–O21": 2.11, "C20–O21": 1.31, "C20–C22": 1.42, "C22–C24": 1.46, "C24–C25": 1.52, "C24–O29": 1.36, "C30–C34": 1.51, "Ru1–O35": 2.05, "C34–O35": 1.39, "C34–C36": 1.44, "C36–C38": 1.42, "C38–C39": 1.5, "Ru1–O43": 2.06, "C38–O43": 1.31}, "bader_charge_e": -1.27, "bader_charges_e": {"Ru1": 1.08, "C2": 0.02, "C6": 0.76, "O7": -1.07, "C8": -0.06, "C10": 0.68, "C11": -0.01, "O15": -1.11, "C16": -0.01, "C20": 0.66, "O21": -1.09, "C22": -0.12, "C24": 0.51, "C25": 0.01, "O29": -1.02, "C30": 0.04, "C34": 0.41, "O35": -1.0, "C36": -0.14, "C38": 0.68, "C39": -0.01, "O43": -1.07}, "work_function_eV": {"the_layer_alone": 4.25, "with_it": 3.4}, "wavenumbers_cm-1": "44 66 78 88 94 103 105 115 119 125 136 146 154 160 163 169 190 207 211 224 227 236 246 249 253 269 274 280 288 293 304 310 330 343 344 368 395 406 419 427 432 440 469 492 524 530 544 580 584 586 626 629 657 666 763 792 819 844 863 889 893 914 922 929 952 976 985 989 993 1001 1005 1006 1009 1014 1022 1111 1114 1187 1202 1205 1244 1257 1262 1270 1332 1335 1340 1342 1344 1345 1357 1373 1378 1405 1408 1412 1413 1417 1420 1421 1428 1430 1434 1437 1453 1462 1490 1514 2506 2891 2894 2908 2919 2947 2961 2975 2983 2993 2995 3005 3034 3035 3038 3046 3056 3059 3062 3075 3093", "to_the_nearest_spectators_Å": ["H37–O(l) 2.16", "H14–O(l) 2.16"], "structure_Å": "Ru1 0.00 0.00 1.30; C2 -0.28 -0.35 5.63; H3 -1.33 -0.69 5.69; H4 -0.09 0.36 6.45; H5 0.35 -1.24 5.76; C6 -0.03 0.26 4.28; O7 -0.33 -0.50 3.29; C8 0.54 1.54 4.18; H9 0.90 1.98 5.12; C10 0.85 2.27 3.03; C11 1.85 3.37 3.14; H12 2.85 2.90 3.13; H13 1.75 3.92 4.09; H14 1.82 4.06 2.28; O15 0.37 2.02 1.84; C16 -2.63 1.92 2.28; H17 -2.06 2.46 1.50; H18 -3.52 2.50 2.55; H19 -1.98 1.84 3.17; C20 -3.01 0.57 1.80; O21 -2.10 -0.17 1.22; C22 -4.33 0.12 2.04; H23 -4.95 0.84 2.59; C24 -4.90 -1.22 1.90; C25 -6.27 -1.39 2.53; H26 -6.86 -0.47 2.44; H27 -6.81 -2.21 2.05; H28 -6.14 -1.63 3.60; O29 -4.11 -2.32 1.88; C30 3.98 -0.85 2.74; H31 3.64 -0.67 3.78; H32 4.55 0.03 2.40; H33 4.64 -1.73 2.72; C34 2.78 -1.06 1.85; O35 2.00 0.08 1.76; C36 2.19 -2.37 1.78; H37 2.81 -3.16 2.21; C38 0.86 -2.80 1.51; C39 0.57 -4.24 1.74; H40 1.07 -4.62 2.65; H41 1.02 -4.89 0.93; H42 -0.51 -4.43 1.83; O43 -0.14 -2.05 1.13; Ru(s) -0.01 -0.55 -1.57; Ru(s) 2.02 0.49 -0.27; Ru(s) 0.64 2.82 -0.17; Ru(s) -2.62 -0.42 -0.86; Ru(s) -5.17 -0.17 -0.01; Ru(s) -3.92 -2.65 -0.07; Ru(s) 3.23 -1.85 -0.15; Ru(s) -1.29 -2.78 -0.83; O(l) 4.50 -4.41 1.73; O(l) 2.78 5.50 0.98"}, "run_times": ["a search for a fragment's layers with the learned potential PET-MAD (240 atoms): 7,437 s on 16 vCPUs (AMD EPYC).", "anneals by molecular dynamics, and relaxations with a learned potential, and not DFT (128 atoms): 125 s on one shared H100.", "relaxations with a learned potential, and not DFT, 2 runs (128 to 171 atoms): 2 to 3 s each on one shared H100.", "rev-vdW-DF2 relaxation of a slab in our DFT code, 9 runs (128 to 171 atoms): 273 to 2,406 s each on 16 vCPUs (AMD EPYC, Intel Xeon).", "rev-vdW-DF2 single point on a slab in our DFT code, with a search for lower electronic states, 6 runs (128 to 171 atoms): 76 to 2,286 s each on 16 vCPUs (AMD EPYC, Intel Xeon).", "a search for a fragment's poses with the learned potential PET-MAD (143 atoms): 3,993 s on 16 vCPUs (Intel Xeon).", "a search for a fragment's poses among spectators with the learned potential PET-MAD (171 atoms): 4,364 s on 16 vCPUs (Intel Xeon).", "a search for spectators' places around a held fragment with the learned potential PET-MAD (171 atoms): 557 s on 16 vCPUs (Intel Xeon).", "r²SCAN+rVV10 single point on a slab in our DFT code, with a search for lower electronic states, 4 runs (128 to 171 atoms): 385 to 6,979 s each on 16 vCPUs (AMD EPYC, Intel Xeon).", "optB88-vdW single point on a slab in our DFT code, with a search for lower electronic states, 4 runs (128 to 171 atoms): 91 to 2,731 s each on 16 vCPUs (AMD EPYC, Intel Xeon).", "RPBE single point on a slab in our DFT code, with a search for lower electronic states, 4 runs (128 to 171 atoms): 73 to 657 s each on 16 vCPUs (AMD EPYC, Intel Xeon).", "rev-vdW-DF2 force constants of an adsorbate by finite differences in our DFT code, 8 runs (171 atoms): 1,730 to 3,984 s each on 16 vCPUs (AMD EPYC, Intel Xeon).", "rev-vdW-DF2 relaxation with a molecule's height held in our DFT code, with the learned potential PET-MAD choosing the steps, 2 runs (171 atoms): 1,672 to 2,154 s each on 16 vCPUs (Intel Xeon)."]}